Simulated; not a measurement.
{"formula": "Mo2FeNi3", "space_group": "P6_3/mmc", "property": "magnetic ground state among collinear orders", "method": {"name": "r²SCAN", "program": "dft", "known_error": "On metals of V to Ni other than oxides and halides in our tests, it told rightly whether a magnet has a net moment or is an antiferromagnet in 82 of 96, made strong magnets' net moments 14% too large on average, and gave moments to 13 of 22 that have no magnetic order. Its competing phases and elements may have used any of our builds. Put on one zero, their energies agreed within 0.13 meV per atom in nine of ten, but about one magnetic run in fifty ended in another state."}, "notes": ["The moments are spins alone, and a site's is that within a sphere whose radius is about 0.4 of its atom's shortest bond.", "The polarisation is averaged over about 0.1 eV.", "Moments that are too large can reverse the polarisation's sign, as they do in iron.", "r²SCAN puts the magnetic metals Cr, Fe and Co too low in energy beside many of their compounds, so one that has been made can seem unstable, most of all where that element is among its competing phases.", "In our tests r²SCAN made most magnetic metals' net moments too large, a few by over half. A weak moment can be several times too large, and even a large one may not be real."], "caution": "Some of these results are doubtful; see the notes after them.", "structure": {"cell": {"a": 4.773, "c": 7.511}, "sites": [["Mo", "4f", "1/3", "2/3", 0.0693], ["Fe", "2a", 0, 0, 0], ["Ni", "6h", 0.8286, 0.6572, 0.25]], "relaxed_in": "r²SCAN", "starting_structure": "a calculated one from the Alexandria database"}, "values": {"magnetic_order": "ferromagnetic", "kind_of_order_is_decided_in_this_method": true, "net_moment_μB_per_formula_unit": 5.75, "magnetisation_T": 0.91, "site_moments_μB": {"Mo": 0.32, "Fe": 2.98, "Ni": 0.79}, "spin_polarisation_at_fermi_level_percent": 24, "list_of_orders": [{"order": "parallel spins", "energy_meV_per_magnetic_atom": 0}, {"order": "spins opposed in none of the Fe–Fe pairs at 3.76 Å and 1/3 at 4.77 Å", "energy_meV_per_magnetic_atom": 33}, {"order": "spins opposed in half of the Fe–Fe pairs at 3.76 Å and none at 4.77 Å", "energy_meV_per_magnetic_atom": 50}, {"order": "spins opposed in none of the Fe–Fe pairs at 3.76 Å and 2/3 at 4.77 Å", "energy_meV_per_magnetic_atom": 64}, {"order": "spins opposed in all of the Fe–Fe pairs at 3.76 Å and none at 4.77 Å", "energy_meV_per_magnetic_atom": 100}]}, "ground_state": {"method": "r²SCAN", "program": "dft", "energy_above_hull_meV_per_atom": 84}, "notes_on_the_results": {"notes": ["By their coarse meshes of k-points, the list's energies can be several meV off.", "This is the lowest state found from nine collinear starts. The list's distances and energies, per Fe or Ni atom, are from rougher runs with fewer k-points, on the structure relaxed from parallel spins. With the two compared states relaxed and with the full k-points, the best other state of short period (spins opposed in none of the pairs at 3.76 Å and 2/3 at 4.77 Å) lies 58 meV per Fe or Ni atom higher. An order that turns over less often, as with two layers up and two down, or unevenly, as with one spin in four, lies closer to parallel spins, at +33 meV per Fe or Ni atom in the rougher runs, but isn't counted as the best other state. At least one more order whose period is longer than the shortest in its direction lies closer too, and isn't counted either. The list leaves out further states, from +85 up."]}}